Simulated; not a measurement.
{"formula": "CaZn2As2", "space_group": "P-3m1", "property": "large polarons", "method": {"name": "r²SCAN, by Fröhlich's model and Feynman's solution of it, from the band masses, the Born charges and the vibrations at Γ", "program": "dft", "known_error": "In our tests on six simple semiconductors and halides, the electrons' coupling lay within 20% of the value that follows from measurements in five (listed by Devreese, arXiv:cond-mat/0004497) and was half of it in CuCl (whose measured phonon we took from memory), and holes, edges of d or f bands and compounds of Pb, Bi or Po weren't tested."}, "notes": ["Spin–orbit coupling is left out. Where the edge is made of the p, d or f levels of As, it can change a mass severalfold, and the other values change with the mass.", "Masses are in electron masses, at the polar phonons' energy from each band edge, and α is the Fröhlich coupling. The model leaves out short-range forces, which can trap a carrier whatever its α."], "caution": "Some of these results are doubtful; see the notes after them.", "structure": {"cell": {"a": 4.146, "c": 6.988}, "sites": [["Ca", "1a", 0, 0, 0], ["Zn", "2d", "1/3", "2/3", 0.3692], ["As", "2d", "1/3", "2/3", 0.7404]], "relaxed_in": "r²SCAN", "starting_structure": "a measured one from the Crystallography Open Database"}, "values": {"electron_frohlich_coupling": 0.438, "electron_polaron_binding_meV": 13, "electron_polaron_mass_m_e": 0.22, "hole_frohlich_coupling": 0.462, "hole_polaron_binding_meV": 14, "hole_polaron_mass_m_e": 0.33, "mean_longitudinal_polar_phonon_meV": 30}, "ground_state": {"method": "r²SCAN", "program": "dft", "energy_above_hull_meV_per_atom": 0, "magnetic_order": "none"}, "notes_on_the_results": {"notes": ["ε∞ is 10.83 and ε₀ is 18.9, and 1/ε∞ − 1/ε₀, as a mean over directions, is 0.0392. The longitudinal polar modes that screen most lie at about 31 meV.", "Electrons, at Γ: the conductivity mass is 0.20, and α uses ⟨√m⟩² = 0.25. Summed over the polar modes, α is 0.44, and with a mean phonon of 30 meV the length √(ħ/2mω) is 22.7 Å. The polaron is bound by 13.1 meV, and its mass is 0.22. With the band's anisotropy, the coupling is taken to add to the polaron's mass as α = 0.56 would in a round band. By direction and band, the masses run from about 0.13 to 2.0 or more, so one mass stands for them only roughly. Another valley, 0.13 eV further from the gap, is left out.", "Holes, at Γ: the conductivity mass is 0.30, and α uses ⟨√m⟩² = 0.29, over 2 bands. Summed over the polar modes, α is 0.46, and with a mean phonon of 30 meV the length √(ħ/2mω) is 20.9 Å. The polaron is bound by 13.8 meV, and its mass is 0.33. By direction and band, the masses run from about 0.074 to 0.91 or more, so one mass stands for them only roughly.", "With so narrow a calculated gap, ε∞ and a light band's mass can be far off, and the polarons' values with them.", "The remaining notes are on the crystal's structure and ground state.", "At its size, the gap in r²SCAN is typically 20 to 40% too narrow, by our tests, and can be under half the real one."]}, "run_times": {"this_property": ["r²SCAN DFPT Γ-point phonons, permittivity and Born charges with their ground state (5 atoms, 243 k-points, 864-point k-mesh for the field's response in a reduced basis): 2.1 min on 16 vCPUs (Intel Xeon).", "r²SCAN single point with band energies, 4 runs (5 atoms, 243 k-points): from 4 s (bands at 56 k-points) to 5 s (bands at 22 k-points) on 4 vCPUs (AMD EPYC), summing to 17 s.", "Together these used 34 vCPU-minutes."]}}